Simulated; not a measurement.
{"formula": "La2NiIr3Si4", "space_group": "P-4m2", "property": "Mössbauer parameters", "of": {"nucleus": "193Ir"}, "method": {"name": "r²SCAN", "program": "dft", "known_error": "These runs use the DFT code's usual PAW data, as the ground state did."}, "notes": ["The hyperfine field rests on the calculated magnetic order, leaves out its orbital and dipolar parts, which can be as large, and isn't given as a value. It has hardly been tested at this nucleus, and may be several times off.", "Spin–orbit coupling is left out, which can move the gradients at and beside Ir. In our tests it moved some heavy elements' by next to nothing, and Bi's in Bi₂Se₃ by over half.", "The gradients are those of the magnetic state, whose order, uneven filling of the orbitals or slight distortion can give a site a gradient or an asymmetry that the structure's symmetry forbids."], "caution": "Some of these results are doubtful; see the notes after them.", "structure": {"cell": {"a": 4.192, "c": 9.909}, "sites": [["La", "2g", 0, 0.5, 0.2528], ["Ni", "1a", 0, 0, 0], ["Ir", "1b", 0.5, 0.5, 0], ["Ir", "2g", 0, 0.5, 0.6268], ["Si", "1c", 0.5, 0.5, 0.5], ["Si", "1d", 0, 0, 0.5], ["Si", "2g", 0, 0.5, 0.8748]], "relaxed_in": "r²SCAN", "starting_structure": "a calculated one from the Alexandria database"}, "values": {"sites": {"Ir1": {"isomer_shift_mm_per_s": 0.58, "quadrupole_splitting_mm_per_s": -0.13, "Vzz_1e21_V_per_m2": -0.85, "asymmetry": 0, "Vzz_axis": "along c", "contact_hyperfine_field_T": null}, "Ir2": {"isomer_shift_mm_per_s": 1.26, "quadrupole_splitting_mm_per_s": 0.55, "Vzz_1e21_V_per_m2": 3.5, "asymmetry": 0.32, "Vzz_axis": "at right angles to c", "contact_hyperfine_field_T": null}}, "mean_isomer_shift_mm_per_s": 1.03}, "ground_state": {"method": "r²SCAN", "program": "dft", "energy_above_hull_meV_per_atom": 53, "magnetic_order": "antiferromagnetic", "kind_of_order_is_decided_in_this_method": false}, "notes_on_the_results": {"notes": ["The parameters are for atoms at rest. Velocities are for the γ ray of 73 keV. The splitting has the sign of eQVzz, for the ground level's tabulated quadrupole moment Q of +751 mb (Stone, IAEA, INDC(NDS)-0833, 2021). A site's number counts its element's sites in the structure's order.", "At Ir1, a coarser mesh of k-points changes the quadrupole splitting by 0.01 mm/s.", "At Ir1 the calculation gives a contact hyperfine field of size 45.9 T.", "At Ir2, a coarser mesh of k-points changes the quadrupole splitting by 0.03 mm/s.", "At Ir2 the calculation gives a contact hyperfine field of size 1.3 T.", "By Löwdin's projections in the DFT code, Ir1's d orbitals hold 8.10 electrons, and dxy + dx²−y² − (dxz + dyz)/2 − dz² is −0.18, with z along the axis of Vzz; Ir2's d orbitals hold 8.10 electrons, and dxy + dx²−y² − (dxz + dyz)/2 − dz² is +0.02, with z along the axis of Vzz. These counts move charge from anions to cations, so they compare only between sites with like neighbours, and to about 0.03 electron. A positive imbalance makes Vzz more positive, but uneven p orbitals, which aren't counted, often outweigh it.", "The isomer shift is against Ir metal, from the density at the nucleus by a straight line that is fitted to the measured shifts of 7 sites. So few sites make the known error itself unsure, and five of them are complex ions, which we calculated in salts of our own choice.", "The remaining notes are on the crystal's structure and ground state.", "The magnetic order is undecided, since the lowest states are too close to rank with confidence. DFT often gives a metal weak moments that the real one lacks, so this one's may not be real."]}, "run_times": {"this_property": ["r²SCAN single point with electric field gradients (20 atoms, 576 k-points, spin-polarised): 6.2 min on 16 vCPUs (Intel Xeon).", "r²SCAN single point with electric field gradients on a coarser k-mesh as a check (20 atoms, 288 k-points, spin-polarised): 3.6 min on 4 vCPUs (Intel Xeon).", "r²SCAN single point (20 atoms, 288 k-points, spin-polarised): 71 s on 16 vCPUs (AMD EPYC).", "Together these used 2.2 vCPU-hours."]}}